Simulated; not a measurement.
{"formula": "NaLiMnSe3", "space_group": "P2_1/m", "property": "magnetic ground state among collinear orders", "method": {"name": "r²SCAN", "program": "dft", "known_error": "On metals of V to Ni other than oxides and halides in our tests, it told rightly whether a magnet has a net moment or is an antiferromagnet in 82 of 96, made strong magnets' net moments 14% too large on average, and gave moments to 13 of 22 that have no magnetic order. Its competing phases and elements may have used any of our builds. Put on one zero, their energies agreed within 0.13 meV per atom in nine of ten, but about one magnetic run in fifty ended in another state."}, "notes": ["The moments are spins alone, and a site's is that within a sphere whose radius is about 0.4 of its atom's shortest bond.", "A label such as Se1 counts that element's sites, in the structure's order.", "The polarisation is averaged over about 0.1 eV.", "Without a U, r²SCAN can turn an insulating sulfide or selenide with moments into a metal, as r²SCAN did GaV₄S₈ in our tests, though most such metals had no gap in HSE06 either.", "r²SCAN can give a metal moments that are too large, or that the real one lacks, and can choose the wrong order."], "caution": "Some of these results are doubtful; see the notes after them.", "structure": {"cell": {"a": 7.329, "b": 3.794, "c": 9.423, "beta": 107.92}, "sites": [["Na", "2e", 0.206, 0.25, 0.1707], ["Li", "2e", 0.4243, 0.25, 0.8989], ["Mn", "2e", 0.8169, 0.25, 0.3478], ["Se", "2e", 0.4049, 0.25, 0.6364], ["Se", "2e", 0.7692, 0.25, 0.0702], ["Se", "2e", 0.942, 0.25, 0.6259]], "relaxed_in": "r²SCAN", "starting_structure": "a calculated one from the Alexandria database"}, "values": {"magnetic_order": "ferromagnetic", "kind_of_order_is_decided_in_this_method": true, "net_moment_μB_per_formula_unit": 3.0, "magnetisation_T": 0.28, "site_moments_μB": {"Mn": 3.39, "Se1": -0.14, "Se3": -0.23}, "spin_polarisation_at_fermi_level_percent": 100, "whole_band_gap_of_the_insulating_spin_eV": 1.1, "list_of_orders": [{"order": "parallel spins", "energy_meV_per_magnetic_atom": 0}, {"order": "spins opposed in none of the Mn–Mn pairs at 3.79 Å, none at 6.45 Å and all at 7.03 Å", "energy_meV_per_magnetic_atom": 4.5}, {"order": "spins opposed in none of the Mn–Mn pairs at 3.79 Å, all at 6.45 Å and none at 7.03 Å", "energy_meV_per_magnetic_atom": 6.2}, {"order": "spins opposed in none of the Mn–Mn pairs at 3.79 Å, all at 6.45 Å and all at 7.03 Å", "energy_meV_per_magnetic_atom": 6.5}]}, "ground_state": {"method": "r²SCAN", "program": "dft", "energy_above_hull_meV_per_atom": 75}, "notes_on_the_results": {"notes": ["By their coarse meshes of k-points, the list's energies can be several meV off.", "This is the lowest state found from 11 collinear starts. The list's distances and energies, per Mn, are from rougher runs with fewer k-points, on the structure relaxed from parallel spins. With the full k-points, and relaxed only where that promised a gain, the best other state lies 4.6 meV per Mn higher. The list leaves out further states, from +13.8 up.", "It is a half-metal, with its gap in the minority spin."]}}